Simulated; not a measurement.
{"formula": "V5Cr3", "space_group": "P4/mmm", "property": "magnetic ordering temperature, exchange couplings and magnons", "method": {"name": "r²SCAN linear response, with a classical Monte Carlo", "program": "The DFT code and UppASD 6.0.2"}, "notes": ["The spins are turned slightly, with all the electrons free to relax, and the energy is mapped on E = −Σ J e·e over pairs of unit vectors, so a positive J favours parallel spins.", "The Curie–Weiss temperature is much rougher than an ordering temperature, and can have the wrong sign where couplings compete.", "A coupling's neighbours are the number of such pairs that an atom of its first site has, on average.", "An element's sites are numbered as they come in the structure.", "The remaining notes are on the crystal's structure and ground state.", "r²SCAN can give a metal moments that are too large, or that the real one lacks, and can choose the wrong order."], "caution": "Some of these results are doubtful; see the notes after them.", "values": {"curie_temperature_K": 477, "mean_field_temperature_K": 826, "curie_weiss_temperature_K": -680, "model_keeps_the_order": true, "magnon_bandwidth_meV": 477, "mean_spins_with_what_they_induce_μB": {"V1": 0.92, "V2": 0.45, "V3": 0.42, "Cr1": 1.11, "Cr2": 1.35}, "chief_couplings": [{"pair": "V2–Cr2", "distance_Å": 2.51, "neighbours": 4, "spins": "opposed", "J_meV": -21.4}, {"pair": "V3–Cr1", "distance_Å": 2.52, "neighbours": 4, "spins": "opposed", "J_meV": -15.6}, {"pair": "V1–Cr2", "distance_Å": 2.54, "neighbours": 8, "spins": "opposed", "J_meV": -43.2}, {"pair": "V2–V3", "distance_Å": 2.6, "neighbours": 4, "spins": "parallel", "J_meV": -2.9}, {"pair": "V3–V3", "distance_Å": 2.87, "neighbours": 1, "spins": "parallel", "J_meV": -2.3}, {"pair": "V1–V2", "distance_Å": 2.9, "neighbours": 2, "spins": "parallel", "J_meV": -6.9}, {"pair": "V1–V1", "distance_Å": 2.93, "neighbours": 4, "spins": "parallel", "J_meV": -19.8}, {"pair": "Cr2–Cr2", "distance_Å": 2.93, "neighbours": 4, "spins": "parallel", "J_meV": 5.1}, {"pair": "Cr2–Cr2", "distance_Å": 4.14, "neighbours": 4, "spins": "parallel", "J_meV": -4.3}]}, "structure": {"cell": {"a": 2.926, "c": 11.807}, "sites": [["V", "1a", 0, 0, 0], ["V", "2g", 0, 0, 0.2452], ["V", "2h", 0.5, 0.5, 0.3784], ["Cr", "1b", 0, 0, 0.5], ["Cr", "2h", 0.5, 0.5, 0.1249]], "relaxed_in": "r²SCAN", "starting_structure": "a calculated one from the Open Quantum Materials Database"}, "ground_state": {"method": "r²SCAN", "program": "dft", "energy_above_hull_meV_per_atom": null, "magnetic_order": "ferrimagnetic"}, "notes_on_the_results": {"notes": ["In this calculation it is a metal.", "All of one atom's couplings add up to: V1 +220, V2 +35.6, V3 +29.6, Cr1 +171, Cr2 +269 meV. In such a sum each counts as positive where it favours this order. The model fades them out between 12 and 24 Å, and each sum is of the faded ones, though the chief couplings are given whole. In the model, parallel spins lie 155 meV per spin above this order, with the structure held.", "In the model this order is stable against every small turn, so no spiral, canting or other order lies lower.", "Near its ordering temperature its more weakly coupled spins have lost most of their order, which loosens the ties among the rest. So that temperature is from a second Monte Carlo, on a larger sample that is shaped for the stiffness left there. It is only an estimate, and may be the temperature at which the order spreads across one of that sample's layers. Pairs with the small moments of V1, V2, V3 and Cr1 carry 91% of the couplings. Such moments change their size as they turn, which the model leaves out, so the temperatures are rough. Couplings that oppose this order cancel 38% of those that favour it. The Monte Carlo's figure is sensitive to errors in that share. In a ferrimagnet the Curie–Weiss temperature describes only the susceptibility far above the transition, and says little about the transition itself.", "The magnons are from linear spin-wave theory without anisotropy, and the stiffness D of ħω = Dq² is 688 meV Å², the geometric mean of three principal values that run from 480 to 1400. That is an exchange stiffness A of 3.1 pJ/m. But the long waves depend too much on distant couplings for that to be given as a value. The higher magnons would be broadened by the electrons' spin flips.", "The response is on a k-mesh of 972 points, with a smearing of 0.1 eV.", "A metal's distant couplings converge slowly. In our test on 142 metals of up to 16 atoms, by the force theorem, a k-mesh 1.5 times as fine, with the couplings faded out by 36 Å, changed the mean-field temperature by a median 1%. It changed those stiffnesses and magnon speeds that we would give as values by a median 3%, and one in ten by over 14%, and it reversed the order's stability against small turns in 9 of the metals.", "The remaining notes are on the crystal's structure and ground state.", "The energy above the hull isn't given, since it didn't pass our checks."]}, "run_times": {"this_property": ["r²SCAN single point (8 atoms, 243 k-points, spin-polarised, light settings): 9 s on 4 vCPUs (AMD EPYC).", "r²SCAN single point with exchange couplings (8 atoms, 972 k-points, spin-polarised): 17 min on 8 vCPUs (Intel Xeon).", "UppASD, classical Heisenberg Monte Carlo temperature scan with the model's ground state and spin waves (8 spins and 18,456 couplings per cell, supercells of some thousands of spins): 15 min on 4 vCPUs (AMD EPYC).", "UppASD, classical Heisenberg Monte Carlo temperature scan on a larger sample (a supercell of some tens of thousands of spins): 44 min on 16 vCPUs (Intel Xeon).", "Together these used 15 vCPU-hours."]}}